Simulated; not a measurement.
{"material": "amorphous SiO₂/largely crystalline HfO₂ with an oxide layer of 75% Ti and 25% Bi", "family": "dipole layers between amorphous silica and largely crystalline hafnia", "design": {"dopant": "Ti", "codopant": "Bi", "share": 25}, "added_cations_1e14_per_cm2": {"Bi": 1.81, "Ti": 5.44}, "method": "Learned potentials made this structure. NEP89 quenched the two films, and PET-MAD relaxed them, and then, with every mass set to 25 u, melted the middle of the stack at 5000 K, held it at 3200 K for 4.5 ps, cooled it to 1400 K in 9 ps and then to 100 K, and relaxed it. r²SCAN at 500 eV (PAW, Γ point, dipole correction) then relaxed it for up to 12 steps, towards 0.12 eV/Å. Atoms tagged 0 stayed where the potentials put them, and those tagged 2 moved as one body. The undoped stacks' and crystalline oxides' values were calculated beforehand in the DFT code, with the same PAW files. A threshold shift is the vacuum step of a blank, which is the same stack with a layer of HfO₂, less this stack's.", "check_against_measurements": "This method missed its check: for six elements, differences between mean shifts were 0.32 V off, where 0.25 was allowed and predicting no change gives 0.44. That supports a large change's direction, and not its size. The other quantities are unchecked. No measured shift was compared for Bi. Measured with Ti alone, in other stacks: about +0.25 V for 1 nm of its oxide (Maeng et al., Applied Physics Letters 96, 082905, 2010).", "limits": "There is no silicon channel, gate metal or fixed charge, and the layer was put at the interface by hand. The potentials have no explicit long-range electrostatics. PET-MAD's energies favour large dipoles more than r²SCAN's do, so it probably exaggerates differences between layers. The slab's free faces can set its gap. The melt's height is fixed by an assumed volume for each oxide, which the added thickness mostly repeats.", "note": "This is one small glass. Its step scatters from glass to glass by 0.6 to 1.2 V, depending on the layer, so only the mean of many is a prediction. A state's shares are as the DFT code divides it among the atoms, and another division would give other shares.", "zero_of_the_shifts": "The blank only adds HfO₂ to HfO₂, which should shift nothing, yet its vacuum step lies 0.26 ± 0.05 V from that of the stack with no layer, for an unknown cause. So the zero of these shifts is unsure by about that much, and those from the blank were mostly more negative than the measured ones.", "threshold_shift_of_all_cells_V": {"mean": -0.28, "standard_error": 0.057, "cells": 126, "mean_from_the_stack_with_no_layer": -0.018}, "r2SCAN": {"vacuum_step_hafnia_less_silica_eV": -1.501, "slab_gap_eV": 3.154, "highest_filled_state_shares": {"Si": 0.0, "O": 0.91, "Hf": 0.02, "Ti": 0.02, "Bi": 0.05}, "lowest_empty_state_shares": {"Si": 0.0, "O": 0.2, "Hf": 0.02, "Ti": 0.77, "Bi": 0.01}, "threshold_shift_V": -0.365, "largest_force_left_eV_per_angstrom": 0.118, "dopants": {"Bi": {"effective_coordination_number": 3.39, "oxygen_bond_angstrom": 2.171, "share_of_its_oxygens_on_Si": 0.33, "share_of_its_oxygens_on_Hf": 0.33}, "Ti": {"effective_coordination_number": 4.12, "oxygen_bond_angstrom": 1.859, "share_of_its_oxygens_on_Si": 0.32, "share_of_its_oxygens_on_Hf": 0.5}}, "Si_O_Si_bridges": 42, "oxygens_on_one_Si": 12, "O_O_bonds": 0}, "structure_from_the_learned_potentials": {"cell_angstrom": [10.5, 10.5, 29.0], "elements": "Si O O O O Si O Si O O O O O O O O Si O O O O Si Si O Si Si Si Si O O O O O O O O O Si O O O Si Si O O O Si O Si Si Si Si O O Si O O O O O O O Si Si O O Si Si O Si O O O O O O O Hf O O O O O O Hf Hf Hf Hf Hf Hf Hf O O Hf Hf Hf Hf Hf Hf Hf Hf Hf Hf O O O O O Hf O O O Hf O O Hf O O O O O O O O O O O O O Hf O O Hf O O O O O Hf O O O O O Ti O O Ti O O O Bi O Ti Ti O O O O O O O Ti Bi O O Ti", "tags": "00000110011001011111111110001000100000011011111001110100100101001111111022111212111212111222212111111221221221112122111222122212221122221112211211111111111111111111111", "positions_angstrom": [[9.438, 1.567, 7.276], [3.667, 6.087, 7.435], [10.252, 8.343, 5.656], [7.912, 2.169, 7.429], [0.241, 3.894, 8.557], [10.041, 9.138, 11.851], [5.012, 3.043, 16.253], [0.986, 3.529, 7.184], [6.335, 0.138, 7.19], [8.597, 4.19, 12.531], [4.654, 0.977, 11.381], [3.45, 8.221, 8.959], [4.907, 9.695, 5.299], [1.39, 2.16, 10.492], [9.073, 8.654, 8.155], [0.491, 3.035, 12.745], [10.222, 4.426, 12.482], [6.987, 0.063, 10.961], [0.074, 5.03, 11.005], [2.974, 3.642, 12.141], [0.644, 8.556, 12.893], [6.357, 6.907, 10.652], [5.973, 3.539, 14.979], [3.354, 9.049, 13.337], [9.848, 4.8, 9.548], [6.342, 1.71, 7.546], [2.511, 9.424, 8.369], [1.383, 8.343, 5.859], [8.512, 9.102, 12.502], [2.467, 2.821, 7.306], [5.47, 8.047, 7.239], [5.261, 2.635, 6.73], [6.676, 2.743, 11.376], [9.355, 0.16, 6.495], [1.267, 4.969, 6.51], [10.402, 2.577, 6.42], [9.43, 6.233, 8.896], [3.481, 10.419, 5.71], [10.253, 1.352, 8.67], [1.762, 10.267, 9.486], [5.26, 6.551, 9.519], [2.72, 5.62, 6.189], [3.586, 4.591, 13.322], [8.447, 4.031, 9.901], [5.918, 1.759, 9.118], [6.652, 4.883, 15.585], [1.84, 2.46, 12.028], [7.583, 8.795, 5.91], [6.082, 9.27, 6.375], [6.052, 1.39, 10.689], [6.922, 9.453, 12.171], [9.063, 7.687, 9.402], [2.229, 6.995, 5.425], [10.301, 0.111, 11.161], [9.071, 9.065, 6.566], [2.196, 9.582, 5.14], [9.547, 0.835, 15.041], [1.453, 8.596, 7.465], [3.56, 4.339, 5.522], [7.548, 7.624, 9.87], [3.37, 10.364, 7.351], [10.047, 8.117, 10.584], [4.518, 7.212, 8.248], [3.714, 2.834, 6.209], [7.192, 2.462, 14.655], [7.37, 6.471, 18.079], [8.613, 2.107, 15.458], [7.557, 4.077, 11.264], [1.82, 0.744, 19.952], [0.63, 0.837, 9.949], [5.15, 4.108, 13.652], [3.457, 1.497, 5.279], [0.174, 9.908, 21.833], [3.678, 2.134, 22.041], [3.61, 3.736, 18.328], [2.352, 2.524, 16.653], [6.648, 1.213, 19.144], [7.177, 0.661, 23.422], [5.382, 3.553, 20.167], [7.173, 9.907, 21.835], [2.081, 6.059, 19.352], [5.352, 6.13, 19.501], [1.948, 3.602, 20.248], [5.425, 7.068, 23.853], [7.251, 5.033, 19.709], [3.676, 0.66, 23.421], [8.864, 2.257, 18.666], [7.229, 9.941, 19.701], [2.004, 7.252, 17.495], [1.925, 8.499, 22.318], [8.926, 3.252, 22.337], [8.924, 4.626, 23.807], [1.927, 1.811, 23.857], [0.229, 10.214, 16.336], [5.426, 8.498, 22.317], [0.291, 9.98, 19.625], [1.906, 2.286, 18.652], [5.449, 2.548, 18.347], [5.471, 7.332, 17.746], [3.706, 5.018, 19.85], [3.526, 9.839, 19.652], [7.175, 5.918, 23.432], [3.675, 5.918, 23.432], [3.862, 6.059, 17.036], [8.925, 7.067, 23.853], [5.424, 9.872, 23.785], [0.179, 0.984, 17.911], [1.923, 4.626, 23.806], [5.426, 3.25, 22.338], [3.818, 1.142, 18.549], [5.384, 9.115, 20.229], [9.04, 0.652, 19.847], [0.175, 5.917, 23.431], [1.095, 9.085, 17.92], [3.673, 4.658, 21.852], [0.176, 0.661, 23.421], [5.027, 0.134, 16.502], [7.212, 3.66, 18.258], [2.27, 1.036, 12.639], [0.174, 4.659, 21.851], [5.425, 4.626, 23.806], [7.176, 4.66, 21.851], [1.913, 8.734, 20.273], [0.176, 2.136, 22.042], [8.928, 9.871, 23.786], [1.924, 7.067, 23.851], [1.813, 7.692, 15.469], [3.676, 7.382, 22.036], [0.174, 7.381, 22.034], [8.926, 8.497, 22.318], [9.088, 6.264, 15.851], [8.794, 3.516, 20.271], [1.927, 3.25, 22.338], [8.926, 1.81, 23.86], [7.175, 7.381, 22.035], [7.177, 2.136, 22.043], [0.089, 3.482, 18.456], [8.969, 6.029, 19.951], [0.218, 5.081, 19.693], [5.428, 1.811, 23.86], [1.926, 9.873, 23.786], [3.723, 8.377, 18.195], [8.977, 8.652, 19.818], [3.671, 9.906, 21.833], [3.924, 0.28, 12.93], [1.412, 5.23, 16.617], [2.873, 4.19, 14.716], [10.36, 5.072, 15.52], [0.025, 6.658, 18.153], [6.1, 10.01, 13.449], [6.147, 7.717, 15.783], [7.375, 6.48, 14.568], [6.71, 5.476, 11.343], [2.199, 7.749, 13.677], [3.55, 1.098, 15.983], [4.184, 1.388, 14.322], [9.534, 3.458, 15.559], [2.127, 0.026, 15.779], [6.755, 8.993, 17.996], [9.23, 8.864, 16.892], [0.116, 5.419, 13.714], [6.092, 8.045, 11.793], [8.912, 7.519, 18.172], [6.806, 9.894, 15.764], [3.225, 6.174, 13.135], [8.063, 1.597, 16.906], [3.061, 4.353, 16.47]]}, "structure_after_r2SCAN": {"cell_angstrom": [10.5, 10.5, 29.0], "elements": "Si O O O O Si O Si O O O O O O O O Si O O O O Si Si O Si Si Si Si O O O O O O O O O Si O O O Si Si O O O Si O Si Si Si Si O O Si O O O O O O O Si Si O O Si Si O Si O O O O O O O Hf O O O O O O Hf Hf Hf Hf Hf Hf Hf O O Hf Hf Hf Hf Hf Hf Hf Hf Hf Hf O O O O O Hf O O O Hf O O Hf O O O O O O O O O O O O O Hf O O Hf O O O O O Hf O O O O O Ti O O Ti O O O Bi O Ti Ti O O O O O O O Ti Bi O O Ti", "tags": "00000110011001011111111110001000100000011011111001110100100101001111111022111212111212111222212111111221221221112122111222122212221122221112211211111111111111111111111", "positions_angstrom": [[9.438, 1.567, 7.276], [3.667, 6.087, 7.435], [10.252, 8.343, 5.656], [7.912, 2.169, 7.429], [0.241, 3.894, 8.557], [9.937, 9.228, 11.809], [4.757, 3.365, 16.162], [0.986, 3.529, 7.184], [6.335, 0.138, 7.19], [8.554, 4.196, 12.511], [4.577, 1.091, 11.314], [3.45, 8.221, 8.959], [4.907, 9.695, 5.299], [1.34, 2.218, 10.466], [9.073, 8.654, 8.155], [0.453, 3.127, 12.775], [10.158, 4.494, 12.473], [6.919, 0.137, 10.896], [0.048, 5.042, 10.988], [2.859, 3.797, 12.05], [0.534, 8.724, 12.88], [6.336, 6.951, 10.639], [5.73, 3.86, 14.9], [3.303, 9.229, 13.319], [9.832, 4.796, 9.536], [6.342, 1.71, 7.546], [2.511, 9.424, 8.369], [1.383, 8.343, 5.859], [8.416, 9.201, 12.472], [2.467, 2.821, 7.306], [5.47, 8.047, 7.239], [5.261, 2.635, 6.73], [6.601, 2.818, 11.357], [9.355, 0.16, 6.495], [1.267, 4.969, 6.51], [10.402, 2.577, 6.42], [9.43, 6.233, 8.896], [3.481, 10.419, 5.71], [10.253, 1.352, 8.67], [1.768, 10.283, 9.494], [5.25, 6.545, 9.517], [2.72, 5.62, 6.189], [3.38, 4.826, 13.202], [8.418, 4.047, 9.886], [5.887, 1.815, 9.092], [6.418, 5.2, 15.499], [1.77, 2.574, 11.989], [7.583, 8.795, 5.91], [6.082, 9.27, 6.375], [5.996, 1.471, 10.658], [6.836, 9.552, 12.114], [9.044, 7.684, 9.394], [2.229, 6.995, 5.425], [10.233, 0.175, 11.112], [9.071, 9.065, 6.566], [2.196, 9.582, 5.14], [9.242, 1.191, 14.914], [1.453, 8.596, 7.465], [3.56, 4.339, 5.522], [7.522, 7.649, 9.843], [3.37, 10.364, 7.351], [9.985, 8.146, 10.599], [4.518, 7.212, 8.248], [3.714, 2.834, 6.209], [6.923, 2.782, 14.544], [7.086, 6.872, 17.943], [8.331, 2.462, 15.353], [7.525, 4.121, 11.246], [1.502, 1.2, 19.825], [0.631, 0.863, 9.937], [4.938, 4.402, 13.563], [3.457, 1.497, 5.279], [-0.157, 10.438, 21.717], [3.347, 2.664, 21.926], [3.294, 4.142, 18.231], [2.106, 2.881, 16.548], [6.342, 1.654, 19.034], [6.846, 1.191, 23.306], [5.065, 4.025, 20.066], [6.841, 10.437, 21.719], [1.773, 6.506, 19.244], [5.063, 6.585, 19.417], [1.62, 4.075, 20.125], [5.093, 7.598, 23.737], [6.946, 5.486, 19.588], [3.345, 1.19, 23.305], [8.545, 2.709, 18.547], [6.923, 10.396, 19.596], [1.728, 7.657, 17.397], [1.594, 9.029, 22.202], [8.594, 3.782, 22.222], [8.592, 5.156, 23.691], [1.595, 2.341, 23.741], [-0.058, 10.644, 16.235], [5.094, 9.028, 22.202], [-0.021, 10.425, 19.494], [1.592, 2.722, 18.533], [5.134, 2.988, 18.268], [5.167, 7.729, 17.646], [3.401, 5.471, 19.72], [3.21, 10.273, 19.522], [6.843, 6.448, 23.316], [3.343, 6.448, 23.316], [3.617, 6.404, 16.98], [8.593, 7.597, 23.737], [5.092, 10.402, 23.669], [-0.113, 1.414, 17.785], [1.592, 5.156, 23.69], [5.095, 3.78, 22.222], [3.526, 1.554, 18.441], [5.061, 9.59, 20.118], [8.734, 1.107, 19.713], [-0.157, 6.447, 23.315], [0.828, 9.504, 17.791], [3.342, 5.188, 21.737], [-0.155, 1.191, 23.305], [4.68, 0.334, 16.434], [6.89, 4.094, 18.151], [2.208, 1.157, 12.603], [-0.157, 5.189, 21.735], [5.094, 5.156, 23.69], [6.844, 5.19, 21.736], [1.586, 9.204, 20.158], [-0.156, 2.666, 21.926], [8.597, 10.401, 23.67], [1.593, 7.597, 23.735], [1.69, 7.933, 15.368], [3.344, 7.912, 21.92], [-0.157, 7.911, 21.918], [8.594, 9.027, 22.202], [8.858, 6.644, 15.64], [8.488, 4.008, 20.145], [1.596, 3.78, 22.222], [8.595, 2.34, 23.744], [6.844, 7.911, 21.919], [6.846, 2.666, 21.927], [-0.228, 3.921, 18.326], [8.66, 6.508, 19.825], [-0.099, 5.523, 19.565], [5.097, 2.34, 23.744], [1.595, 10.403, 23.67], [3.419, 8.758, 18.11], [8.672, 9.112, 19.741], [3.339, 10.436, 21.717], [3.874, 0.455, 12.896], [1.154, 5.569, 16.544], [2.641, 4.493, 14.602], [10.11, 5.404, 15.43], [-0.278, 7.061, 18.008], [5.991, 10.152, 13.354], [5.896, 8.058, 15.695], [7.093, 6.802, 14.447], [6.724, 5.548, 11.358], [2.096, 7.967, 13.6], [3.302, 1.417, 15.878], [4.092, 1.629, 14.254], [9.258, 3.807, 15.485], [1.839, 0.4, 15.641], [6.478, 9.383, 17.92], [8.956, 9.285, 16.829], [-0.014, 5.582, 13.639], [6.043, 8.118, 11.752], [8.609, 7.944, 18.122], [6.528, 10.218, 15.707], [3.02, 6.393, 12.954], [7.772, 1.995, 16.811], [2.787, 4.714, 16.359]]}, "run_times": ["melt and quench of 2 cells with the learned potential PET-MAD, 64 runs (167 atoms): 2,158 to 6,281 s each on 4 vCPUs (AMD EPYC, Intel Xeon).", "r²SCAN relaxation, 128 runs (167 atoms): 103 to 1,185 s each on 16 vCPUs (AMD EPYC, Intel Xeon).", "HSE06 single point, 4 runs (167 atoms): 488 to 725 s each on 16 vCPUs (AMD EPYC, Intel Xeon)."]}